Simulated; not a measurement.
{"formula": "Ba2YCu3O7", "space_group": "Pmmm", "property": "the elastic constants, and the bulk, shear and Young's moduli", "method": {"name": "small strains, starting from the crystal as relaxed in revPBE", "program": "our DFT code", "run_in": "revPBE", "as_run": ["Our DFT code strained the relaxed crystal, in revPBE."], "by_quantity": ["bulk modulus: revPBE, Hill's mean"], "in_general": "The cell is strained slightly along each independent direction, its atoms are relaxed, and the elastic constants are read from the stresses, in the ground state's own method and magnetic order. The moduli are Hill's means for a dense polycrystal at 0 K. They say how a perfect crystal gives at first, and nothing of when it yields or breaks. Our DFT code, VASP or ABINIT gives the forces and stresses, and our own scripts fit the constants to them. Outside our DFT code they also relax the atoms, and they correct VASP's stress for its cutoff."}, "notes": ["Our DFT code strained the relaxed crystal, in revPBE."], "structure": {"cell": {"a": 3.853, "b": 3.944, "c": 11.986}, "sites": [["Ba", "2q", 0, 0, 0.3203], ["Y", "1a", 0, 0, 0], ["Cu", "1h", 0.5, 0.5, 0.5], ["Cu", "2t", 0.5, 0.5, 0.145], ["O", "1d", 0.5, 0, 0.5], ["O", "2r", 0, 0.5, 0.1189], ["O", "2s", 0.5, 0, 0.1204], ["O", "2t", 0.5, 0.5, 0.3423]], "relaxed_in": "revPBE", "starting_structure": "a measured one from the Crystallography Open Database"}, "values": {"bulk_modulus_in_GPa": 94, "shear_modulus_in_GPa": 49, "Young's_modulus_in_GPa": 125}, "notes_on_the_results": {"notes": ["Elastic constants in GPa (atoms relaxed under strains of about 2%, x along a and y in the plane of a and b): C₁₁ = 195, C₁₂ = 106, C₁₃ = 49.3, C₂₂ = 210, C₂₃ = 50.2, C₃₃ = 105, C₄₄ = 43.8, C₅₅ = 34.8, C₆₆ = 76.3.", "A polycrystal, by Hill's mean: bulk modulus 94.1 GPa, shear modulus 48.8 GPa, Young's modulus 125 GPa, Poisson's ratio 0.28."]}, "run_times": {"this_calculation": ["Our DFT code, revPBE relaxation in a fixed cell for the elastic constants, 6 runs (13 atoms, 1,836 k-points): from 2.4 min (5 steps) to 8.4 min (7 steps) on 16 vCPUs, summing to 29 min."]}}